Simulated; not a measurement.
{"material": "amorphous Ga₀.₈Hf₀.₂O₁.₃₇N₀.₁₅ on GaN", "family": "amorphous insulators on GaN and silicon carbide", "design": {"channel": "GaN", "host": "Ga", "guest": "Hf", "share": 0.2, "nitrogen": 0.1}, "what": "one cell of amorphous Ga₀.₈Hf₀.₂O₁.₃₇N₀.₁₅", "formula": "Ga37Hf9N7O63", "method": "Quenched from the melt with the learned potential PET-MAD, which also gave the vibrations, and relaxed with its cell in r²SCAN (our DFT code). The gap with vibrations is from one snapshot, so its difference from the gap at rest is noisy. A gap is at Γ. It passes over one filled level for every 20 anions, and up to as many empty ones that are spread over fewer than ten atoms. The optical permittivity is from r²SCAN in VASP.", "check_against_measurements": {"summary": "Barriers for holes were compared with 18 photoemission values from three groups, mostly of simple oxides on GaN. A change of insulator within one group's values was 0.63 eV off, against 1.03 eV for predicting no change, but among the metal oxides alone it was hardly better than predicting no change. Barriers for electrons failed the same check (1.6 eV off, no better than no change), and oxynitrides, the interface's own dipole and the other properties are unchecked.", "properties": {"barrier for holes": {"bar": "missed, with an error in a change of 0.63 eV, where 0.5 was allowed and predicting no change gives 1.03", "least_change_taken_as_resolved": "0.65 eV"}}, "failed": {"barrier for electrons": "an error in a change of 1.63 eV, against a bar of 0.50 and 1.60 for predicting no change"}}, "known_limit": "Against 12 measured cases on GaN and SiC, ten of this method's conduction edges were within about 0.8 eV, as often high as low. MgO's was about 3 eV too low, and that of an oxide of Al and Ti 1.5 eV too high. So a change in the barrier for electrons between insulators was no better than predicting none.", "caveats": ["By our own rule, a cell is partly crystallised if its cations' strongest Bragg peak is over half a perfect crystal's. Glassy ones have 0.15 to 0.4 of it, and some lie between.", "The hybrid's gaps of these glasses can miss those of real films by about 2 eV either way. Silica's is 9.9 eV against a measured 8.9 (Afanas'ev and Stesmans, 2000), and MgO's barriers on GaN are 2.3 eV for holes and 0.1 for electrons, against a measured 1.2 and 2.8 (Supardan and colleagues, 2019)."], "quench_ps": 14.7, "partly_crystallised": false, "density_g_cm3": 5.783, "optical_permittivity_zz": 3.654, "gap_ev": {"r2scan": 2.859, "hse06": 3.86, "dielectric_dependent_pbe0": 4.807, "dielectric_dependent_pbe0_with_vibrations": 4.551}, "cations": {"Ga": {"anions_around": 4.189, "median_bond_angstrom": 1.879}, "Hf": {"anions_around": 6.333, "median_bond_angstrom": 2.102}}, "largest_force_left_ev_angstrom": 0.034, "structure_from_learned_potential": {"lattice_angstrom": [[11.514, 0.0, 0.0], [0.0, 11.514, 0.0], [0.0, 0.0, 11.514]], "sites_fractional": [["Ga", 0.7517, 0.2347, 0.9919], ["O", 0.7954, 0.7197, 0.1796], ["O", 0.6787, 0.5283, 0.2147], ["O", 0.7709, 0.1227, 0.4284], ["O", 0.6969, 0.359, 0.9092], ["O", 0.1273, 0.3605, 0.8318], ["Ga", 0.3631, 0.9607, 0.0546], ["Ga", 0.0582, 0.8642, 0.419], ["O", 0.7057, 0.7188, 0.7702], ["Ga", 0.6512, 0.3659, 0.2272], ["O", 0.2429, 0.5001, 0.0507], ["O", 0.5433, 0.5761, 0.4572], ["Ga", 0.1646, 0.256, 0.2407], ["Hf", 0.8392, 0.4801, 0.9352], ["Hf", 0.9079, 0.7293, 0.0275], ["O", 0.3575, 0.3182, 0.9732], ["O", 0.8122, 0.4793, 0.7601], ["Hf", 0.0561, 0.3603, 0.4576], ["O", 0.1879, 0.9769, 0.061], ["O", 0.2926, 0.2016, 0.735], ["Ga", 0.247, 0.4198, 0.9139], ["Ga", 0.0856, 0.8639, 0.6712], ["O", 0.6226, 0.8229, 0.0141], ["O", 0.2907, 0.1458, 0.23], ["Ga", 0.9441, 0.1242, 0.388], ["Ga", 0.3935, 0.1874, 0.8712], ["O", 0.1578, 0.2732, 0.578], ["N", 0.3451, 0.0288, 0.9052], ["O", 0.8985, 0.1436, 0.2296], ["O", 0.4693, 0.5841, 0.0854], ["O", 0.7746, 0.3274, 0.1319], ["O", 0.3326, 0.8189, 0.1246], ["O", 0.4984, 0.0334, 0.1129], ["O", 0.4617, 0.2631, 0.3929], ["Ga", 0.6518, 0.9717, 0.0749], ["Ga", 0.5971, 0.8082, 0.8496], ["O", 0.9573, 0.7463, 0.3774], ["O", 0.5347, 0.8509, 0.4751], ["O", 0.0855, 0.0283, 0.6229], ["Ga", 0.2455, 0.3523, 0.6835], ["Ga", 0.1759, 0.0157, 0.9043], ["O", 0.8612, 0.8503, 0.9026], ["Ga", 0.3561, 0.8969, 0.7926], ["O", 0.5644, 0.0983, 0.5616], ["N", 0.711, 0.9351, 0.2396], ["O", 0.677, 0.381, 0.3894], ["Ga", 0.861, 0.8492, 0.2733], ["Ga", 0.6919, 0.5354, 0.4322], ["O", 0.1639, 0.8168, 0.5317], ["O", 0.9286, 0.2538, 0.7447], ["Ga", 0.4514, 0.9944, 0.5095], ["Ga", 0.2287, 0.6679, 0.5056], ["Ga", 0.5563, 0.0651, 0.7215], ["Ga", 0.4677, 0.7076, 0.4858], ["O", 0.9357, 0.9619, 0.3881], ["Ga", 0.8514, 0.3611, 0.6567], ["N", 0.7517, 0.0746, 0.9971], ["O", 0.2103, 0.3599, 0.3545], ["Ga", 0.6878, 0.5737, 0.7036], ["Ga", 0.8689, 0.745, 0.7751], ["Ga", 0.8447, 0.5611, 0.2201], ["O", 0.1097, 0.5648, 0.4896], ["Ga", 0.2166, 0.1242, 0.6133], ["O", 0.3613, 0.6671, 0.6064], ["O", 0.5088, 0.3231, 0.1545], ["O", 0.5283, 0.7488, 0.2452], ["O", 0.1904, 0.8879, 0.7924], ["O", 0.9431, 0.4488, 0.5607], ["O", 0.8408, 0.5622, 0.3744], ["N", 0.9652, 0.7563, 0.6475], ["N", 0.5395, 0.1981, 0.8084], ["O", 0.3362, 0.7053, 0.3882], ["O", 0.7615, 0.6043, 0.5651], ["O", 0.9503, 0.2154, 0.5209], ["O", 0.1693, 0.9097, 0.3087], ["O", 0.47, 0.014, 0.3422], ["Ga", 0.4178, 0.5255, 0.6661], ["O", 0.9241, 0.6293, 0.8787], ["Hf", 0.6229, 0.665, 0.1113], ["Ga", 0.2282, 0.0513, 0.3486], ["Hf", 0.3634, 0.665, 0.2204], ["O", 0.0863, 0.7205, 0.0194], ["O", 0.6414, 0.9542, 0.8012], ["Hf", 0.938, 0.6286, 0.5165], ["Hf", 0.4665, 0.1654, 0.2408], ["O", 0.1045, 0.1533, 0.3584], ["O", 0.0892, 0.28, 0.1088], ["O", 0.975, 0.3542, 0.309], ["O", 0.3447, 0.4249, 0.5567], ["O", 0.0534, 0.0992, 0.8656], ["O", 0.9099, 0.3078, 0.9758], ["O", 0.8517, 0.0166, 0.7136], ["O", 0.424, 0.9728, 0.671], ["O", 0.3024, 0.4743, 0.7713], ["Ga", 0.1082, 0.5733, 0.1016], ["Ga", 0.4021, 0.4332, 0.1038], ["O", 0.3791, 0.4889, 0.2653], ["O", 0.2981, 0.056, 0.4921], ["Hf", 0.1446, 0.8322, 0.1448], ["N", 0.5579, 0.4878, 0.7276], ["Ga", 0.952, 0.12, 0.6581], ["O", 0.9686, 0.856, 0.1511], ["Ga", 0.5703, 0.887, 0.3168], ["Ga", 0.6046, 0.3395, 0.7724], ["Ga", 0.936, 0.292, 0.1615], ["Ga", 0.0235, 0.2517, 0.8792], ["N", 0.9473, 0.5413, 0.0964], ["O", 0.6374, 0.1929, 0.2699], ["O", 0.185, 0.6653, 0.2138], ["O", 0.7047, 0.3005, 0.6231], ["Ga", 0.7558, 0.0885, 0.2699], ["Hf", 0.644, 0.2279, 0.4727], ["O", 0.4446, 0.7775, 0.8379], ["Ga", 0.3629, 0.393, 0.3993], ["Ga", 0.7951, 0.9974, 0.8577], ["O", 0.734, 0.6035, 0.9931]]}, "structure_after_r2scan": {"lattice_angstrom": [[11.599, -0.001, -0.026], [-0.001, 11.296, -0.058], [-0.026, -0.058, 11.599]], "sites_fractional": [["Ga", 0.7528, 0.2354, 0.9944], ["O", 0.7948, 0.7199, 0.18], ["O", 0.6777, 0.5261, 0.2138], ["O", 0.7713, 0.1229, 0.4287], ["O", 0.6991, 0.3586, 0.9077], ["O", 0.1287, 0.3644, 0.835], ["Ga", 0.3636, 0.9581, 0.0513], ["Ga", 0.061, 0.8637, 0.4154], ["O", 0.7094, 0.7192, 0.7726], ["Ga", 0.6518, 0.3616, 0.2284], ["O", 0.2433, 0.5052, 0.0521], ["O", 0.5401, 0.5683, 0.4542], ["Ga", 0.1636, 0.2642, 0.2452], ["Hf", 0.84, 0.4797, 0.9334], ["Hf", 0.9062, 0.7314, 0.0296], ["O", 0.3585, 0.3207, 0.9708], ["O", 0.8115, 0.4802, 0.7583], ["Hf", 0.0593, 0.3644, 0.4595], ["O", 0.1891, 0.979, 0.0569], ["O", 0.2929, 0.2027, 0.7357], ["Ga", 0.2487, 0.4267, 0.9143], ["Ga", 0.0864, 0.8608, 0.6689], ["O", 0.6209, 0.8207, 0.0132], ["O", 0.2898, 0.1522, 0.2342], ["Ga", 0.9427, 0.1267, 0.3914], ["Ga", 0.3948, 0.1866, 0.8689], ["O", 0.1563, 0.2754, 0.5816], ["N", 0.3475, 0.0253, 0.9028], ["O", 0.8992, 0.1442, 0.2331], ["O", 0.4701, 0.5807, 0.0817], ["O", 0.7763, 0.3254, 0.1344], ["O", 0.3295, 0.8162, 0.121], ["O", 0.497, 0.0308, 0.1139], ["O", 0.4647, 0.2646, 0.3941], ["Ga", 0.6505, 0.9708, 0.0772], ["Ga", 0.5975, 0.8049, 0.8501], ["O", 0.9604, 0.744, 0.3757], ["O", 0.5331, 0.8478, 0.4724], ["O", 0.0849, 0.0271, 0.623], ["Ga", 0.2458, 0.3559, 0.6852], ["Ga", 0.1798, 0.014, 0.9005], ["O", 0.8617, 0.8522, 0.9045], ["Ga", 0.3578, 0.8911, 0.7891], ["O", 0.5642, 0.0956, 0.5602], ["N", 0.7097, 0.9336, 0.2402], ["O", 0.6809, 0.3789, 0.3887], ["Ga", 0.8611, 0.8488, 0.2747], ["Ga", 0.6907, 0.5362, 0.4314], ["O", 0.1623, 0.814, 0.5293], ["O", 0.9308, 0.2567, 0.7464], ["Ga", 0.449, 0.9924, 0.5085], ["Ga", 0.2287, 0.6637, 0.5025], ["Ga", 0.5555, 0.0628, 0.7184], ["Ga", 0.4652, 0.703, 0.4814], ["O", 0.9377, 0.962, 0.3895], ["Ga", 0.8523, 0.36, 0.6546], ["N", 0.7488, 0.0735, 0.9981], ["O", 0.2133, 0.3655, 0.3608], ["Ga", 0.6887, 0.5744, 0.7014], ["Ga", 0.8713, 0.7446, 0.7772], ["Ga", 0.8436, 0.5589, 0.2197], ["O", 0.1074, 0.5612, 0.4897], ["Ga", 0.2153, 0.1242, 0.6151], ["O", 0.3606, 0.6701, 0.6034], ["O", 0.512, 0.3184, 0.1514], ["O", 0.525, 0.7464, 0.2433], ["O", 0.1933, 0.8843, 0.7881], ["O", 0.9405, 0.4505, 0.5598], ["O", 0.8364, 0.5656, 0.3731], ["N", 0.9639, 0.7553, 0.6493], ["N", 0.5387, 0.1982, 0.8056], ["O", 0.3346, 0.6994, 0.385], ["O", 0.7588, 0.6085, 0.5632], ["O", 0.9494, 0.2169, 0.5253], ["O", 0.1697, 0.9129, 0.3074], ["O", 0.4688, 0.0134, 0.3428], ["Ga", 0.418, 0.5301, 0.6698], ["O", 0.9259, 0.6288, 0.8804], ["Hf", 0.6218, 0.6622, 0.1108], ["Ga", 0.2271, 0.0574, 0.351], ["Hf", 0.36, 0.6616, 0.2158], ["O", 0.0837, 0.722, 0.0204], ["O", 0.6395, 0.9533, 0.8013], ["Hf", 0.935, 0.6301, 0.5152], ["Hf", 0.465, 0.1643, 0.2419], ["O", 0.1029, 0.1598, 0.3625], ["O", 0.0896, 0.2838, 0.1129], ["O", 0.979, 0.3594, 0.3101], ["O", 0.3448, 0.4273, 0.5595], ["O", 0.0585, 0.0996, 0.8622], ["O", 0.9109, 0.3058, 0.9774], ["O", 0.8493, 0.0187, 0.7167], ["O", 0.4239, 0.969, 0.6687], ["O", 0.3031, 0.4803, 0.7731], ["Ga", 0.1054, 0.5733, 0.1032], ["Ga", 0.4052, 0.4281, 0.1013], ["O", 0.3793, 0.484, 0.2608], ["O", 0.2974, 0.0578, 0.4933], ["Hf", 0.1431, 0.8361, 0.1435], ["N", 0.5579, 0.4909, 0.7284], ["Ga", 0.9526, 0.1192, 0.6608], ["O", 0.9676, 0.8587, 0.1537], ["Ga", 0.5701, 0.8858, 0.3164], ["Ga", 0.6064, 0.3402, 0.7719], ["Ga", 0.9374, 0.2931, 0.1636], ["Ga", 0.0247, 0.2539, 0.8796], ["N", 0.9457, 0.5404, 0.0969], ["O", 0.6357, 0.1896, 0.2703], ["O", 0.1821, 0.6672, 0.2154], ["O", 0.7045, 0.2998, 0.6239], ["Ga", 0.7568, 0.0888, 0.2707], ["Hf", 0.6438, 0.2272, 0.4744], ["O", 0.447, 0.7703, 0.834], ["Ga", 0.3668, 0.3966, 0.4019], ["Ga", 0.7909, 0.9975, 0.8582], ["O", 0.7357, 0.6029, 0.9944]]}, "run_times": ["r²SCAN and HSE06 on the channel's crystal in our DFT code (4 atoms): 11 s on 16 vCPUs (Intel Xeon).", "melt, quench and vibrations of the glass with PET-MAD, 6 runs (116 atoms): 2,248 to 2,426 s each on 4 vCPUs (AMD EPYC).", "r²SCAN relaxation of the glass in our DFT code, 6 runs (116 atoms): 146 to 1,427 s each on 16 vCPUs (AMD EPYC, Intel Xeon).", "levels of the glass in our DFT code, once with HSE06 and twice with dielectric-dependent PBE0, 6 runs (116 atoms): 472 to 779 s each on 16 vCPUs (AMD EPYC, Intel Xeon).", "melt and quench of the insulator on the channel with PET-MAD, 10 runs (303 atoms): 1,149 to 3,155 s each on 16 vCPUs (AMD EPYC, Intel Xeon).", "r²SCAN relaxation of the stack in our DFT code, 10 runs (393 atoms): 376 to 1,009 s each on 16 vCPUs (AMD EPYC, Intel Xeon)."]}